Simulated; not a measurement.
{"formula": "MnPd", "space_group": "P4/mmm", "property": "orbital make-up of the electronic states", "method": {"name": "r²SCAN, with Löwdin's projections of the states", "program": "our DFT code", "known_error": "In our tests on 61 crystals, our DFT code and VASP agreed within 0.05 eV on a centre and 1 point on a share nine times in ten, but another choice of orbitals often changes a share by 10 to 60% of itself, and typically moves a centre by 0.1 eV, or by 0.3 for an early metal's d and 0.7 for a metal's p."}, "notes": ["Our DFT code projects the states on free atoms' orbitals, made orthogonal by Löwdin's method, and our own script averages over energy, so counts and shares are approximate.", "A shell's centre is the mean energy of the middle 80% of its filled states, over all its element's atoms, and its marks are the means around their 10% and 90% points. Its count includes its share of the bonds, so a formally empty shell has one too.", "Energies are from the Fermi level, and states are counted down to −12 eV. A shell may have gaps between its marks, so its centre is a mean and needn't be a level. Weight in a distant band can pull a mark far out, and the centre too.", "Densities of states are of both spins, and are converged to about 5%, except beside narrow peaks and in dips. Those at the Fermi level are averaged over about 0.1 eV, so beside a steep edge they take in its tail.", "The remaining notes are on the crystal's structure and ground state.", "r²SCAN can give a metal moments that are too large, or that the real one lacks, and can choose the wrong order.", "r²SCAN's large moments on Mn made several metals' volumes over 5% too large in our tests."], "caution": "Some of these results are doubtful; see the notes after them.", "values": {"filled_shells": {"Mn 3d": {"electrons_per_atom": 5.4, "centre_eV": -3.96, "lower_mark_eV": -5.5, "upper_mark_eV": -2.1}, "Pd 4d": {"electrons_per_atom": 9.4, "centre_eV": -3.86, "lower_mark_eV": -5.6, "upper_mark_eV": -2.1}}, "states_at_the_fermi_level_per_eV_per_atom": 0.11, "mean_states_per_eV_per_atom_in_ranges_from_the_fermi_level": {"−1.5 to 0 eV": 0.21, "−0.3 to 0 eV": 0.095, "0 to 0.3 eV": 0.16, "0 to 1.5 eV": 1.21}, "shares_at_the_fermi_level_percent": {"Mn 3d": 22, "Pd 4d": 12, "the rest": 65}, "states_at_the_fermi_level_per_eV_per_atom_of_its_element": {"Mn 3d": 0.051, "Pd 4d": 0.028}}, "structure": {"cell": {"a": 2.847, "c": 3.626}, "sites": [["Mn", "1a", 0, 0, 0], ["Pd", "1d", 0.5, 0.5, 0.5]], "relaxed_in": "r²SCAN", "starting_structure": "a measured one from the Crystallography Open Database"}, "ground_state": {"method": "r²SCAN", "program": "our DFT code", "energy_above_hull_meV_per_atom": 0, "magnetic_order": "antiferromagnetic"}, "notes_on_the_results": {"notes": ["Within 1.5 eV of the Fermi level the density of states, per eV and atom and averaged over about 0.1 eV, is highest (2.33) at +1.05 eV. Within 1.5 eV of the Fermi level it is lowest (0.085) at −0.35 eV.", "The rest of the states lies in shells that aren't named, such as most elements' outer s, or in no orbital, as between the atoms. At the Fermi level it is so large that the named shells are a poor description. Most metals' empty p shells aren't projected on, so their neighbours' counts and shares take in part of that weight."]}, "run_times": {"this_property": ["Our DFT code, r²SCAN single point with density of states (4 atoms, 810 k-points, 4,608-point k-mesh for the density of states, spin-polarised): 37 s on 4 vCPUs (Intel Xeon)."]}}